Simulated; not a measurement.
{"formula": "La6OsPt2Cl3", "space_group": "C2/m", "property": "Bader charges", "method": {"name": "r²SCAN+rVV10, with Bader's analysis of the density", "program": "our DFT code", "known_error": "In our tests on over 100 crystals, our DFT code's and VASP's mean charges of an element differed by 0.01 e in the median, and by about 0.3 e at most, in perchlorates, where our DFT code's match a calculation with all the electrons."}, "notes": ["A Bader charge is not an oxidation state: in a salt it's usually smaller, and in an alloy it also counts how the atoms share the space.", "Our own script averages the atoms' charges, and gives any maximum of the density on a bond between two like atoms of a non-metal or metalloid to those atoms.", "Electrons between the atoms, as in an electride, count as an atom's unless the density has a maximum there.", "The values leave out spin–orbit coupling."], "values": {"mean_charges_e": {"La": 1.45, "Os": -2.11, "Pt": -1.97, "Cl": -0.89}, "mean_basin_volumes_Å3": {"La": 24.3, "Os": 32.7, "Pt": 34.5, "Cl": 31.0}}, "structure": {"cell": {"a": 7.241, "b": 12.573, "c": 7.863, "beta": 107.84}, "sites": [["La", "4i", 0.2514, 0, 0.7902], ["La", "8j", 0.231, 0.1606, 0.2111], ["Os", "2a", 0, 0, 0], ["Pt", "4g", 0, 0.3328, 0], ["Cl", "2d", 0, 0.5, 0.5], ["Cl", "4h", 0, 0.1632, 0.5]], "relaxed_in": "r²SCAN+rVV10", "starting_structure": "a calculated one from the Alexandria database"}, "ground_state": {"method": "r²SCAN+rVV10", "program": "our DFT code", "energy_above_hull_meV_per_atom": 0, "magnetic_order": "none"}, "run_times": {"this_property": ["Our DFT code, r²SCAN+rVV10 single point with Bader charges (12 atoms, 294 k-points): 59 s on 16 vCPUs (Intel Xeon)."]}}